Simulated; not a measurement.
{"material": "anatase TiO₂ with 1 Zn for Ti and 2 F for O in 8 formula units, in the lowest arrangement found, stress-free", "wanted": "its permittivity, soft modes and gap, as a capacitor's dielectric", "series": ["anatase TiO₂ with 1 M for Ti and 2 F for O in 8 formula units, in the lowest arrangement found, stress-free: M changes", "anatase TiO₂ with 1 Zn for Ti in 8 formula units, made neutral, in the lowest arrangement found, stress-free: what makes it neutral changes", "anatase TiO₂ with n times 1 Zn for Ti and 2 F for O, in the lowest arrangement found, stress-free: the share changes"], "method": "Plane-wave PAW DFT in VASP 6.6.1 (a patched build, r10), at 0 K and without spin, in a neutral periodic cell, Ti₇ZnO₁₄F₂. It has a cutoff of 600 eV, mostly the GW potentials, a correction for Pulay stress, and 8 k-points, moved a quarter of a step off Γ. The learned potential PET-MAD relaxed all 30 distinct arrangements of the added and missing atoms. It then searched for distortions from 204 shaken starts, and PBEsol relaxed its lowest 6 minima and went on from the lowest. The arrangements had two searches, of which the second and longer favoured symmetric ones, and replaced the first only if PBEsol put it 3 meV per formula unit lower. Each functional relaxed the atoms and the lattice itself, and went on downhill wherever a vibration at Γ was unstable, alone or with a strain, whose stiffness was taken from the learned potential. So only distortions with this cell's period were tried. Force constants are by central differences: along all 69 directions in PBEsol, and along the soft and polar ones (16 in r²SCAN+rVV10 and 16 in the LDA) in the others, with PBEsol's between the rest. Optical permittivities and Born charges are by perturbation theory, which VASP doesn't have for meta-GGAs. So each permittivity that is labelled r²SCAN+rVV10 has that functional's structure and forces, but PBEsol's optical part and Born charges on that structure. For fields of 1 MV/cm, the atoms are relaxed at fixed strain under the field's forces on their zero-field Born charges, with the symmetry that the field leaves. Gaps are on a finer mesh through Γ. A hybrid's is for the r²SCAN+rVV10 structure, as PBEsol's gap there plus the hybrid's change from it on a coarse mesh. The dielectric-dependent hybrid is PBE0 with its share of exact exchange set to 1 over PBEsol's mean optical permittivity there. In r²SCAN+rVV10 the force on an atom of Zn has a numerical ripple as it crosses the real-space grid. That was measured by sliding the whole crystal rigidly, at one k-point, and taken off the force constants, though some of it remains in the structure and in the values in a field. ", "definitions": "Permittivities are relative and at fixed strain, for one domain with classical ions at 0 K, and have no part from moving walls, hopping defects or carriers. a, b and c are the conventional axes of the ideal anatase structure, as this cell deforms them. Where it shears them, values along a, b and c are along the three perpendicular directions that lie nearest to them. A mean is a third of the trace. A numerical range is for every force constant being 0.1 eV/Å² stiffer or softer, and a permittivity is given as over a value where a direction that carries a dipole is too flat to resolve. The permittivity between two fields is the change in electric displacement over the change in field, each applied to the relaxed cell. An axis's soft mode is the lowest transverse vibration that gives at least a tenth of the ions' permittivity along it, or else the one that gives most. Where several give about a tenth, a slight change in the forces can change which that is. A negative frequency is an imaginary one. A polar distortion is one that allows a polarisation which the ions on their ideal sites wouldn't, and may be only a dopant's off-centring. Shifts are from the nearest ideal sites, less the anions' mean shift. Their polarisation has no part from the electrons, and includes that of the atoms that move around a dopant or vacancy, which isn't ferroelectricity. Space groups hold within 0.012 Å, and coordinations are Hoppe's effective ones. A cell's framework is the bonds of the cations on Ti's sites, up to 1.3 times each one's mean length. The cell counts as its phase while it keeps most of the ideal framework's bonds, gains few others, and keeps roughly its shape, so it may be tilted, distorted, or rebuilt around a dopant.", "known_errors": ["Against measurements, where the first method is judged by marks that were set beforehand. In these checks alone, a cell with any polar distortion counts as having a 1/ε of 0, since none of the measured crystals is ferroelectric.", "1/ε of rutile, anatase, SnO₂ and GeO₂ at room temperature, in r²SCAN+rVV10, PBEsol and the LDA: 7 values are off by a mean 27%, 31% and 21%, or with signs −23%, −31% and −19% (mark 20%). That misses.", "1/ε of rutile, titanates and BaZrO₃ under 50 K, in r²SCAN+rVV10, PBEsol and the LDA: 6 values are off by a mean 32%, 49% and 31%, or with signs −27%, −49% and −2.7% (mark 20%). That misses.", "1/ε between undoped oxides or their axes, in r²SCAN+rVV10, PBEsol and the LDA: 20 changes are off by 23%, 24% and 26% of their mean size (mark 50%); the sign is right in 20, 20 and 20 of 20 (mark 80%). That passes. Scored again afterwards, with each polar cell's own permittivity: 20 changes are off by 24%, 26% and 26% of their mean size; the sign is right in 20, 19 and 20 of 20.", "1/ε with doping or alloying, in rutile, perovskites and MgO, where Al in rutile has only a sign, in r²SCAN+rVV10, PBEsol and the LDA: 7 changes are off by 132%, 122% and 136% of their mean size (mark 50%); the sign is right in 8, 5 and 7 of 10 (mark 80%). That misses. Scored again afterwards, with each polar cell's own permittivity: 7 changes are off by 62%, 72% and 63% of their mean size; the sign is right in 8, 6 and 7 of 10.", "SrTiO₃'s permittivity between ±1 MV/cm at room temperature, from a fit that is probably extrapolated, and which of two directions in rutile a field lowers more, in r²SCAN+rVV10, PBEsol and the LDA: 1 value is off by 39%, 54% and 17%, or with signs 39%, 54% and 17% (mark 30%); the sign is right in 1, 1 and 1 of 1 (mark 100%). That misses.", "Undoped oxides' soft modes at room temperature, in r²SCAN+rVV10, PBEsol and the LDA: 11 values are off by a mean 17%, 27% and 15%, or with signs −14%, −27% and −9% (mark 15%). That misses.", "Undoped oxides' lattice constants at room temperature, in r²SCAN+rVV10, PBEsol and the LDA: 12 values are off by a mean 0.2%, 0.3% and 1.2%, or with signs −0.2%, −0.3% and −1.2% (mark 0.5%). That passes.", "Undoped oxides' optical permittivity, which for the first method is PBEsol's on its structure, in r²SCAN+rVV10, PBEsol and the LDA: 7 values are off by a mean 15%, 16% and 15%, or with signs 15%, 16% and 15% (mark 10%). That misses.", "Undoped oxides' gaps, mostly optical ones, in HSE06, the dielectric-dependent hybrid, r²SCAN+rVV10, PBEsol and the LDA: 18 values are off by a mean 8%, 6%, 29%, 42% and 40%, or with signs −2.6%, 3.0%, −29%, −42% and −40% (mark 10%); 11 changes are off by 38%, 20%, 38%, 48% and 43% of their mean size (mark 50%); the sign is right in 10, 11, 10, 9 and 10 of 11 (mark 80%). That passes.", "A ferroelectric cell's permittivity is that of one frozen domain. So a dopant or strain that makes it more polar can lower it here, and yet raise it at room temperature, by bringing the Curie point nearer. No such permittivity has a check against measurements.", "A finer k-mesh moved a soft mode's force constant by up to 0.1 eV/Å² in rutile, anatase and SrTiO₃, which is about 3% of a permittivity of 100, and 30% of one of 1,000. Equivalent axes can differ by as much. Four cases were repeated whole on finer meshes, which moved their gaps by under 1%.", "In the first 63 repeats in Quantum ESPRESSO, with other potentials, PBEsol's 1/ε differed by a median 3%. Soft crystals differed more: KTaO₃'s permittivity was about 330 here and 2,500 there, and BaO's 109 and 75.", "A doped cell is one arrangement, and not an average over them. So the arrangement, and the cell's shape, can decide the sign of a change, and of a trend with the share.", "The learned potential slightly favours polar forms. Of the first 135 cells that were searched again from another seed, two ended lower, by 1 and 4 meV per formula unit. "], "static_permittivity_along_a_b_c": {"r²SCAN+rVV10": [56.8, 56.8, 24.0], "PBEsol": [62.4, 62.4, 25.5], "LDA": [48.1, 48.1, 23.9]}, "mean_static_permittivity": {"r²SCAN+rVV10": 45.9, "PBEsol": 50.1, "LDA": 40.1}, "optical_permittivity_along_a_b_c": {"PBEsol on the r²SCAN+rVV10 structure": [5.89, 5.89, 5.83], "PBEsol": [5.88, 5.88, 5.83], "LDA": [5.93, 5.93, 5.86]}, "along b (the most polarisable axis in PBEsol)": {"static_permittivity's_numerical_range": {"r²SCAN+rVV10": [54.6, 60.1], "PBEsol": [60.1, 65.5], "LDA": [46.6, 50.5]}, "permittivity_between_fields_of_±1_MV_per_cm": {"r²SCAN+rVV10": 55.6, "PBEsol": 60.0, "LDA": 47.0}, "polarisation_gained_in_each_field_uC_per_cm2": {"r²SCAN+rVV10": [4.83, 4.83], "PBEsol": [5.22, 5.22], "LDA": [4.07, 4.07]}, "energy_stored_in_each_field_J_per_cm3": {"r²SCAN+rVV10": [2.39, 2.39], "PBEsol": [2.55, 2.55], "LDA": [2.01, 2.01]}}, "soft_mode_along_a_b_c_per_cm": {"r²SCAN+rVV10": [68, 68, 299], "PBEsol": [71, 71, 285], "LDA": [67, 67, 309]}, "its_share_of_the_ions'_permittivity": {"r²SCAN+rVV10": [0.14, 0.14, 0.28], "PBEsol": [0.12, 0.12, 0.31], "LDA": [0.1, 0.1, 0.28]}, "the_cell's_lowest_and_highest_optical_vibration_per_cm": {"PBEsol": [63, 851]}, "gap_eV": {"r²SCAN+rVV10": 2.42, "PBEsol": 2.04, "LDA": 1.99, "HSE06": 3.61, "dielectric-dependent hybrid": 3.6}, "dielectric-dependent_hybrid's_share_of_exact_exchange": 0.17, "space_group": {"r²SCAN+rVV10": "P-42m", "PBEsol": "P-42m", "LDA": "P-42m"}, "a_b_c_A": {"r²SCAN+rVV10": [3.802, 3.802, 9.542], "PBEsol": [3.799, 3.799, 9.574], "LDA": [3.767, 3.767, 9.473]}, "angles_deg": {"r²SCAN+rVV10": [90.0, 90.0, 90.0], "PBEsol": [90.0, 90.0, 90.0], "LDA": [90.0, 90.0, 90.0]}, "volume_per_formula_unit_A3": {"r²SCAN+rVV10": 34.49, "PBEsol": 34.54, "LDA": 33.6}, "mean_polar_shift_of_Ti_along_a_b_c_A": {"r²SCAN+rVV10": [0.0, 0.0, 0.0], "PBEsol": [0.0, 0.0, 0.0], "LDA": [0.0, 0.0, 0.0]}, "what_explains_them_in_r²SCAN+rVV10": {"by_element": {"Ti": {"mean_bond_A": 1.938, "shortest_bond_A": 1.838, "coordination": 5.9, "largest_shift_A": 0.09, "mean_PBEsol_born_charge_along_a_b_c_e": [5.94, 5.94, 5.7]}, "Zn": {"mean_bond_A": 2.047, "shortest_bond_A": 2.006, "coordination": 5.5, "largest_shift_A": 0.0, "mean_PBEsol_born_charge_along_a_b_c_e": [2.89, 2.89, 2.43]}, "O": {"largest_shift_A": 0.12, "mean_PBEsol_born_charge_along_a_b_c_e": [-2.88, -2.88, -2.87]}, "F": {"largest_shift_A": 0.24, "mean_PBEsol_born_charge_along_a_b_c_e": [-2.08, -2.08, -1.11]}}, "framework's_bonds": {"ideal": 48, "lost": 0, "new": 0}, "valence_edge": {"over_the_mean_potential_at_the_oxygen_cores_eV": 122.43, "elements'_shares": {"O": 0.86, "Zn": 0.08, "Ti": 0.05}}, "conduction_edge": {"over_the_mean_potential_at_the_oxygen_cores_eV": 124.86, "elements'_shares": {"Ti": 0.98}}}, "changes": {"from": "anatase TiO₂, stress-free", "1000 over the mean static permittivity": {"r²SCAN+rVV10": 0.8, "PBEsol": 0.7, "LDA": 2.6, "methods_agree_on_the_sign": "yes"}, "the permittivity between fields of ±1 MV/cm along the most polarisable axis": {"r²SCAN+rVV10": -1.7, "PBEsol": -2.6, "LDA": -6.1, "methods_agree_on_the_sign": "yes"}, "the gap, in eV": {"r²SCAN+rVV10": -0.13, "PBEsol": -0.1, "LDA": -0.12, "HSE06": -0.08, "dielectric-dependent hybrid": 0.1, "methods_agree_on_the_sign": "no"}}, "r²SCAN+rVV10_structure": {"cell_A": [[3.802, 3.802, 0.0], [3.802, -3.802, 0.0], [0.0, 0.0, -9.542]], "fractional_positions": {"Ti": "0.0121 0.5121 0.4986; 0.4879 0.9879 0.4986; 0.2500 0.2500 0.2500; 0.0121 0.9879 0.0014; 0.2500 0.7500 0.7500; 0.7500 0.7500 0.2500; 0.4879 0.5121 0.0014", "Zn": "0.7500 0.2500 0.7500", "O": "0.0009 0.5009 0.2892; 0.0050 0.5050 0.6962; 0.0050 0.9950 0.8038; 0.4991 0.9991 0.2892; 0.2500 0.2500 0.0418; 0.2500 0.2500 0.4582; 0.4950 0.9950 0.6962; 0.0009 0.9991 0.2108; 0.2500 0.7500 0.5325; 0.2500 0.7500 0.9675; 0.4950 0.5050 0.8038; 0.7500 0.7500 0.0418; 0.7500 0.7500 0.4582; 0.4991 0.5009 0.2108", "F": "0.7500 0.2500 0.5163; 0.7500 0.2500 0.9837"}}, "run_times": ["a search with the learned potential PET-MAD (24 atoms): 147 s on 16 vCPUs (AMD EPYC).", "a search with the learned potential PET-MAD (24 atoms): 165 s on 32 vCPUs (AMD EPYC).", "PBEsol relaxation in VASP, 7 runs (24 atoms): 94 to 381 s each on 16 vCPUs (AMD EPYC, Intel Xeon).", "PBEsol forces on displaced atoms in VASP (24 atoms): 818 s on 16 vCPUs (Intel Xeon).", "r²SCAN+rVV10 relaxation in VASP (24 atoms): 997 s on 16 vCPUs (AMD EPYC).", "PBEsol permittivity and Born charges by perturbation theory in VASP, 2 runs (24 atoms): 869 to 897 s each on 16 vCPUs (AMD EPYC).", "r²SCAN+rVV10 forces on displaced atoms in VASP, 2 runs (24 atoms): 736 to 960 s each on 16 vCPUs (AMD EPYC).", "r²SCAN+rVV10 forces on a crystal that slides across the grid in VASP (24 atoms): 437 s on 16 vCPUs (Intel Xeon).", "r²SCAN+rVV10 relaxation under constant forces in VASP, 2 runs (24 atoms): 481 to 1,251 s each on 16 vCPUs (AMD EPYC).", "r²SCAN+rVV10 levels on a fine mesh in VASP (24 atoms): 440 s on 16 vCPUs (AMD EPYC).", "PBEsol relaxation under constant forces in VASP (24 atoms): 242 s on 16 vCPUs (AMD EPYC).", "PBEsol levels on a fine mesh in VASP, 2 runs (24 atoms): 213 to 268 s each on 16 vCPUs (AMD EPYC, Intel Xeon).", "LDA relaxation in VASP (24 atoms): 197 s on 16 vCPUs (AMD EPYC).", "LDA forces on displaced atoms in VASP (24 atoms): 607 s on 16 vCPUs (AMD EPYC).", "LDA permittivity and Born charges by perturbation theory in VASP (24 atoms): 888 s on 16 vCPUs (AMD EPYC).", "LDA relaxation under constant forces in VASP (24 atoms): 185 s on 16 vCPUs (AMD EPYC).", "LDA levels on a fine mesh in VASP (24 atoms): 225 s on 16 vCPUs (AMD EPYC).", "HSE06 single point in VASP (24 atoms): 807 s on 32 vCPUs (AMD EPYC).", "dielectric-dependent hybrid single point in VASP (24 atoms): 547 s on 32 vCPUs (Intel Xeon)."]}